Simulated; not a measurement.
{"formula": "CePaSe4", "space_group": "P4/mmm", "property": "band gap", "method": {"name": "HSE06, without phonons or spin–orbit coupling", "program": "dft", "known_error": "We have no test on such magnets, and in our tests on 44 magnetic insulators of 3d metals HSE06 missed the measured gap by 0.7 eV on average."}, "notes": ["The least direct gap is taken within one spin.", "Spin–orbit coupling, which is left out, splits the 5f bands of protactinium, and may change this gap markedly.", "HSE06's band edges were sought on its k-mesh, at points where the ground state's bands lie at or near their edges, and where its own levels pointed to a narrower gap. So a place that symmetry doesn't fix is usually taken from those bands, and is only rough.", "HSE06 with spin–orbit coupling isn't set up here for magnets.", "Coordinates of k are in the reciprocal axes of the conventional cell.", "The remaining notes are on the crystal's structure and ground state.", "Few compounds of Pa have been made, so a missing competing phase is likelier than usual.", "r²SCAN leaves the 4f electron of trivalent Ce at the Fermi level, which can make an insulator a metal. A partly filled 4f shell has several states in r²SCAN, and a calculation can end in one that is up to 0.1 eV per atom above the lowest.", "r²SCAN+rVV10 can give a metal moments that are too large, or that the real one lacks, and can choose the wrong order."], "caution": "Some of these results are doubtful; see the notes after them.", "structure": {"cell": {"a": 4.836, "c": 6.901}, "sites": [["Ce", "1a", 0, 0, 0], ["Pa", "1d", 0.5, 0.5, 0.5], ["Se", "4i", 0, 0.5, 0.262]], "relaxed_in": "r²SCAN+rVV10", "starting_structure": "a calculated one from the Alexandria database"}, "values": {"band_gap_eV": 0.85, "gap_type": "between opposite spins", "valence_top_at": "M", "conduction_bottom_at": "A", "least_direct_gap_eV": 1.05, "least_direct_gap_at": "near k = (0.5, 0.5, 0.25)", "band_gap_with_spin_orbit_eV": null}, "ground_state": {"method": "r²SCAN+rVV10", "program": "dft", "energy_above_hull_meV_per_atom": 40, "band_gap_eV": 0.0, "band_gap_with_spin_orbit_eV": 0.0, "magnetic_order": "ferromagnetic", "kind_of_order_is_decided_in_this_method": false}, "notes_on_the_results": {"notes": ["The valence top is in the minority spin, and the conduction bottom in the other.", "HSE06's state is the lower of two that were found with the d or f orbitals filled differently, by 21 meV per atom.", "The structure was relaxed as a metal's, since r²SCAN+rVV10 leaves it no gap.", "The remaining notes are on the crystal's structure and ground state.", "By an estimate, a mixture with Ce₂PaSe₅ (structure by analogy, space group Pnma), which is not calculated here, lies about 16 meV per atom below the lowest calculated mixture of competing phases, and the energy above the hull is measured from there. Such an estimate is often off by about 5 meV per atom. The estimate rests on a stored DFT result in the DFT code's r²SCAN+rVV10.", "The magnetic order is undecided, since the lowest states are too close to rank with confidence.", "A distortion to a lower symmetry strains the crystal by up to 0.2%, which is averaged out in the structure that is given.", "Spin–orbit coupling takes the ground state's density of states at the Fermi level from 0.41 to 0.62 per eV per atom. So large a change may come from a sharp peak, and is then unreliable."]}, "run_times": {"this_property": ["HSE06 single point with band energies, 2 runs (6 atoms, 96 k-points, bands at 7 k-points, spin-polarised): 7.0 to 7.5 min each on 16 vCPUs.", "PBEsol+U single point, 3 runs (6 atoms, 3×3×3 k-mesh, spin-polarised): 7 to 47 s each on 4 vCPUs (Intel Xeon), summing to 73 s.", "PBEsol+U search for the lowest filling of the orbitals (6 atoms, 3×3×3 k-mesh, spin-polarised, light settings): 12 s on 4 vCPUs (Intel Xeon).", "Together these used 4.0 vCPU-hours."]}}